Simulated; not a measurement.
{"formula": "BaZnPb", "space_group": "P6_3/mmc", "property": "Seebeck coefficient against doping and temperature", "of": {"carriers": "holes"}, "method": {"name": "Boltzmann equation at a constant relaxation time, on HSE06's bands with spin–orbit coupling, as our own script fitted them to its levels and r²SCAN's", "program": "The DFT code and BoltzTraP2 26.3.1", "known_error": "In our tests on five undoped semimetals at 300 K, it had the wrong sign in two, and missed the measured coefficients by 8 to 79 μV/K, while it gave another, Fe₂VAl, a false gap of about 1 eV. In later tests with the DFT code on ScAs and WSi₂, whose bands overlap by over 1 eV, it had the right signs, and missed their small coefficients by up to 7 μV/K. Our only test on a doped crystal whose bands overlap by over 0.1 eV in r²SCAN was Cu₃SbSe₄, which is really a semiconductor, and there it missed measured coefficients by up to 370 μV/K."}, "notes": ["BoltzTraP2 interpolated the bands from 513 k-points that symmetry leaves distinct, and misses further points near the edges by about 4 meV.", "Each mass is that of one parabolic band with as many holes and the same conductivity or Seebeck coefficient. Those are of the holes alone, and count the undoped crystal's own among them.", "The values without an axis are for grains of all orientations side by side.", "While one sign of carrier conducts, the coefficient depends on how the relaxation time changes with energy, and not on its length. The second set of values has scattering in proportion to the density of states, which in doped crystals missed measurements by more, nearly always falling short, and sometimes had the wrong sign. Among undoped semimetals it had the measured sign in CoSi, NbP, NbAs, TaAs and ScAs, but on r²SCAN's bands not in Fe₂VAl.", "Doping only moves the Fermi level in the static crystal's bands, which is crude at 10²¹ per cm³. Phonon drag and polarons are left out, and whether the crystal can be so doped or so heated isn't calculated."], "caution": "Some of these results are doubtful; see the notes after them.", "structure": {"cell": {"a": 4.804, "c": 9.911}, "sites": [["Ba", "2a", 0, 0, 0], ["Zn", "2c", "1/3", "2/3", 0.25], ["Pb", "2d", "1/3", "2/3", 0.75]], "relaxed_in": "r²SCAN", "starting_structure": "a measured one from the Crystallography Open Database"}, "values": {"net_doping_per_cm3": [1e+18, 1e+19, 1e+20, 1e+21], "seebeck_coefficient_microvolt_per_K": {"300 K": [-22, -21, -17, 13], "600 K": [-39, -38, -25, 28], "900 K": [-45, -43, -29, 42]}, "seebeck_coefficient_with_scattering_by_density_of_states_microvolt_per_K": {"300 K": [38, 39, 46, -7], "600 K": [49, 49, 45, -10], "900 K": [45, 44, 41, -10]}, "seebeck_coefficient_by_axis_microvolt_per_K": {"a": {"300 K": [-22, -22, -17, 14], "600 K": [-39, -38, -24, 29], "900 K": [-44, -43, -27, 43]}, "c": {"300 K": [-20, -19, -14, 11], "600 K": [-37, -36, -27, 20], "900 K": [-47, -46, -36, 30]}}, "conductivity_over_relaxation_time_1e18_per_ohm_m_s": {"300 K": [25, 25, 23, 49], "600 K": [26, 26, 25, 47], "900 K": [30, 30, 29, 45]}, "conductivity_over_relaxation_time_by_axis_1e18_per_ohm_m_s": {"a": {"300 K": [31, 31, 29, 65], "600 K": [33, 33, 31, 63], "900 K": [38, 38, 37, 60]}, "c": {"300 K": [12, 12, 11, 16], "600 K": [13, 13, 12, 15], "900 K": [14, 14, 13, 15]}}, "undoped_seebeck_coefficient_microvolt_per_K": {"300 K": -22, "600 K": -39, "900 K": -45}, "undoped_seebeck_coefficient_with_scattering_by_density_of_states_microvolt_per_K": {"300 K": 38, "600 K": 49, "900 K": 45}, "undoped_seebeck_coefficient_by_axis_microvolt_per_K": {"a": {"300 K": -22, "600 K": -39, "900 K": -45}, "c": {"300 K": -20, "600 K": -37, "900 K": -47}}, "undoped_conductivity_over_relaxation_time_1e18_per_ohm_m_s": {"300 K": 25, "600 K": 26, "900 K": 30}, "undoped_conductivity_over_relaxation_time_by_axis_1e18_per_ohm_m_s": {"a": {"300 K": 31, "600 K": 33, "900 K": 38}, "c": {"300 K": 12, "600 K": 13, "900 K": 14}}, "undoped_carriers_of_each_sign_per_cm3": {"300 K": 1.6e+20, "600 K": 1.9e+20, "900 K": 2.5e+20}, "fermi_level_below_the_valence_band_top_eV": {"300 K": [0.24, 0.24, 0.27, 0.65], "600 K": [0.26, 0.26, 0.29, 0.64], "900 K": [0.29, 0.29, 0.31, 0.62]}, "conductivity_mass_in_electron_masses": {"300 K": [0.25, 0.25, 0.28, 0.58], "600 K": [0.3, 0.3, 0.33, 0.6], "900 K": [0.36, 0.36, 0.38, 0.63]}, "seebeck_mass_in_electron_masses": {"300 K": [0.18, 0.17, 0.15, 0.44], "600 K": [0.22, 0.22, 0.23, 0.47], "900 K": [0.29, 0.29, 0.31, 0.5]}, "highest_power_factor_over_relaxation_time_1e10_W_per_m_K2_s": {"300 K": 2.1, "600 K": 5.2, "900 K": 7.9}, "doping_at_that_power_factor_per_cm3": {"300 K": 5e+20, "600 K": 7e+20, "900 K": 9e+20}, "seebeck_coefficient_at_that_power_factor_microvolt_per_K": {"300 K": 26, "600 K": 38, "900 K": 43}, "overlap_of_these_bands_eV": 0.31}, "ground_state": {"method": "r²SCAN", "program": "dft", "energy_above_hull_meV_per_atom": 19, "magnetic_order": "none"}, "notes_on_the_results": {"notes": ["The bands are r²SCAN's, corrected by a fit to HSE06's own levels at 80 k-points. Near the edges the fit misses a point that is left out of it by about 21 meV, on average.", "The bands have an overlap of 0.31 eV, against an overlap of 0.37 eV in r²SCAN with spin–orbit coupling. A narrow gap or an overlap can change much with the method, and these results with it.", "Within 0.3 eV of their top, the valence bands have maxima at a point near k = (0.05, 0, 0) (6 valleys) and at a point near k = (0, 0, 0.36) (2 valleys, 0.22 eV lower). Here k is in the reciprocal axes of the conventional cell. Near the valence band's top the fit misses one of HSE06's own levels by 70 meV, so a valley there may be only the fit's, and the holes' masses and coefficients may be well off. Valleys with a barrier of under 15 meV between them count as one.", "If the real crystal has a gap, even HSE06 may leave it too narrow or closed, since the structure was relaxed without one, which can move the bonds that set it.", "The undoped crystal's own electrons and holes change the coefficient by 10 μV/K or more up to 10²⁰ per cm³ at 300 K, up to 10²⁰ at 600 K and up to 10²⁰ at 900 K, and the second set's often at heavier doping and lower temperature too. Those values, of which some even have their sign reversed, hang on the overlap, and on giving electrons and holes the same relaxation time.", "The undoped values hang on the overlap, and the coefficient above all on the assumption that electrons and holes have the same relaxation time. At 300, 600 and 900 K the two sets disagree even in its sign, so the bands alone don't settle it.", "The highest power factor is sought among the dopings of 10¹⁷ to 10²¹ per cm³ that give the coefficient the carriers' own sign, and leave the Fermi level within 0.5 eV of the overlap. At 300, 600 and 900 K its coefficient is under 100 μV/K in size, so the carriers' own conduction of heat would leave a poor thermoelectric.", "The remaining notes are on the crystal's structure and ground state.", "Spin–orbit coupling takes the ground state's density of states at the Fermi level from 0.13 to 0.16 per eV per atom."]}, "run_times": {"this_property": ["r²SCAN+SOC single point with band energies, 8 runs (6 atoms, 405 k-points): from 7 s (bands at 8 k-points) to 28 s (bands at 120 k-points) on 16 vCPUs (AMD EPYC), summing to 2.6 min.", "Gaussian-process model of a hybrid's correction to the bands, 5 runs: 2 s each on 4 vCPUs, summing to 10 s.", "HSE06+SOC single point with band energies, 4 runs (6 atoms, 32 k-points, light settings): from 83 s (bands at 21 k-points) to 1.8 min (bands at 17 k-points) on 16 vCPUs (AMD EPYC), summing to 6.4 min.", "BoltzTraP2, band interpolation and Boltzmann transport (6 atoms, 9 bands, 513 irreducible k-points): 21 s on 4 vCPUs (AMD EPYC).", "BoltzTraP2, band interpolation and search for valleys (6 atoms, 9 bands, 513 irreducible k-points): 18 s on 4 vCPUs (AMD EPYC).", "Together these used 2.5 vCPU-hours."]}}